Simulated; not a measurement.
{"formula": "Y4PtGa12", "space_group": "Im-3m", "property": "phonon-limited electrical resistivity", "method": {"name": "Harmonic phonons and their coupling to the electrons by linear response in r²SCAN, without spin–orbit coupling, and then the Boltzmann equation, whose result our own script scales to the converged plasma energy", "program": "dft", "known_error": "In our tests it gave 0.35 to 1.6 times the measured resistivities of 37 compounds, and typically 0.85 times."}, "notes": ["The mesh of phonons stands for a supercell 15 Å wide. The electrons' smearing of 0.4 eV, with which the phonons were calculated, can hide a weak charge-density wave. For the sums over the Fermi surface, the phonons and their coupling were interpolated onto a much denser mesh.", "The wire is a square one along an edge of the cubic cell, whose walls scatter every electron diffusely. Wires in other directions may differ: in our two tests on cubic metals, they gave up to 7% more in NiAl, and about twice as much in ReO₃.", "Spin–orbit coupling is left out, which may matter with Pt.", "In our tests on 20 superconductors, λ in r²SCAN was typically 1.5 times the value inferred from experiment."], "values": {"resistivity_300K_microohm_cm": 29, "resistivity_rise_300K_percent_per_K": 0.36, "resistivity_77K_microohm_cm": 4.8, "resistivity_of_8nm_wire_along_best_of_three_axes_300K_microohm_cm": 60, "current_weighted_mean_free_path_300K_nm": 11, "drude_lifetime_300K_fs": 14, "electronic_thermal_conductivity_by_wiedemann_franz_300K_W_per_m_K": 26, "plasma_energy_eV": 3.6, "root_mean_square_fermi_speed_1e6_m_per_s": 0.64, "states_of_both_spins_at_fermi_level_per_eV_per_atom": 0.22, "electron_phonon_coupling_lambda": 0.34, "transport_electron_phonon_coupling": 0.34, "phonon_energy_below_which_half_of_the_transport_coupling_lies_meV": 15, "phonon_energy_below_which_half_of_the_resistivity_at_77K_lies_meV": 13}, "structure": {"cell": {"a": 8.573}, "sites": [["Y", "8c", 0.25, 0.25, 0.25], ["Pt", "2a", 0, 0, 0], ["Ga", "12d", 0.25, 0, 0.5], ["Ga", "12e", 0.2982, 0, 0]], "relaxed_in": "r²SCAN", "starting_structure": "a calculated one from the Materials Project"}, "ground_state": {"method": "r²SCAN", "program": "dft", "energy_above_hull_meV_per_atom": 0, "magnetic_order": "none"}, "notes_on_the_results": {"notes": ["In μΩ cm, the resistivity is 1207 times the transport coupling, λ_tr, over the square of the plasma energy in eV, times 0.97 for how fully 300 K excites the phonons, and times 0.92 for the rest: the current favours the states that scatter least, and the bands change within kT of the Fermi level. The rise with temperature and the value at 77 K are by Ziman's formula, which at 77 K lay 10 to 80% above the full Boltzmann equation in our tests.", "The mean free path isn't scaled to the converged plasma energy, and its convergence with the mesh for the Fermi surface wasn't checked. With an eighth of the points on the mesh for the Fermi surface, the resistivity comes out 2% lower, and the wire's differs by under 1%. The density of states on the mesh for the Fermi surface is 6% above the converged one, so λ is probably about as much too high. The figure that is given for the states at the Fermi level is the converged one, and not the mesh's. The phonons' own mesh wasn't refined."]}, "run_times": {"this_property": ["r²SCAN single point, 2 runs (17 atoms): 7 s (3×3×3 k-mesh) and 18 s (7×7×7 k-mesh) on 4 vCPUs (Intel Xeon).", "r²SCAN relaxation (17 atoms, 5×5×5 k-mesh, 2 steps): 8 s on 16 vCPUs (Intel Xeon).", "r²SCAN DFPT electron–phonon coupling with its ground state, Boltzmann resistivity and Eliashberg equations (17 atoms, 4×4×4 k-mesh, 2×2×2 q-mesh, 12×12×12 fine k- and q-mesh): 41 min on 60 vCPUs (Intel Xeon).", "Together these used 41 vCPU-hours."]}}